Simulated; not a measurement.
{"step": "AlHCl2* → AlHCl* + Cl*", "face": "IrAl(110)", "about": "Part of a network of reactions for the thermal atomic layer deposition of IrAl on itself. The slab was cut from the crystal at rev-vdW-DF2's lattice (a = 3.006 Å), and is 6.5 Å thick, with its lowest 50% of atoms held and Al and Ir outermost. In rev-vdW-DF2 it had the lowest surface energy, by only 1 to 3%, of 8 endings of 5 low-index faces that aren't polar, each in its smallest cell, at chemical potentials midway between those of the film's equilibria with its two neighbouring solids. In rev-vdW-DF2's tests of this slab with Cl, CO and an adatom, a finer k-mesh than the energies' moved an energy of adsorption by up to 0.04 eV (2.2%), a wider cell (where the site was the same) by 0.02 eV (1.0%), and more held layers by 0.08 eV (4.1%), where the percentages are of those energies' mean size.", "method": "Plane-wave PAW DFT in our DFT code. rev-vdW-DF2 made the structures and vibrations, from starts that learned potentials proposed, and r²SCAN+rVV10, optB88-vdW and RPBE are single points on those structures. optB88-vdW is close kin to rev-vdW-DF2, so their agreement shows little, and RPBE has no dispersion, so it binds large fragments too weakly. A star marks what is adsorbed. Each fragment is alone in its cell on a clean face, where a film that grows is crowded and rough. Energies are electronic, with no zero-point energy unless they say so. The slab is Al32Ir32, with its lowest 32 atoms held, in a cell of 1.02 nm² by 22.5 Å, with a dipole correction. Its k-mesh is 2×2 shifted for structures and 3×3 for energies, which are extrapolated from a Gaussian smearing of 0.2 eV. Each energy had a search for lower electronic states. rev-vdW-DF2's also tested for a magnet, and the other methods have spin only where it found one. Wavenumbers are with the slab held still, so by the reduced mass the stretch of a bond to one of its atoms is too low, by up to about half where that atom is much the lighter. Reactants and products are each at their lowest found, and apart, from runs that aren't among those timed here. Free molecules and solids were relaxed in rev-vdW-DF2 too, in cells and meshes of their own, and each method has one cutoff for them and the slab. Atoms count as bonded within 1.22 times the sum of their covalent radii plus 0.1 Å, and hollows of different stacking aren't told apart.", "search": "The learned potential PET-MAD began 18 scans and 40 guesses with the bonds half made, and refined the lowest, which it also tried at 24 other places. Another learned potential climbed from 32 copies of the lowest tops. A second search began from a low pose of AlHCl2* that DFT had relaxed, and DFT also tried pulling that apart. DFT tried 5 of the lowest paths, and a lower one may exist. Moves between sites and conformers are taken to be faster than the step. One calculator jumped between all these structures, which is the likely cause of any warning on its trajectory's energy.", "known_errors": ["Against 15 barriers of small molecules on Ru, Rh, Ir and NiAl, derived from measurements (three are those of functionals that match molecular beams, one of them RPBE), the mean absolute error was 0.41 eV (46% of the mean size) in rev-vdW-DF2, 0.50 (55%) in r²SCAN+rVV10, 0.35 (39%) in optB88-vdW and 0.16 (18%) in RPBE. On average rev-vdW-DF2 put the 7 from the gas 0.56 eV (77%) too low, the 5 splittings on the surface 0.29 eV (31%) too low and the 3 recombinations 0.28 eV (22%) too high. In rev-vdW-DF2, 29 differences between them of over 0.2 eV (0.87 on average) were 58% off, and 86% had the right sign. So rev-vdW-DF2 missed our pass mark (0.2 eV and 25%, with differences under 50% off and 85% right in sign). RPBE met it. Trends between faces are barely tested. No measured case had a halogen, a precursor or a large ligand, or was on Mo or a silicide.", "In all 26 whole reactions that were checked against tabulated enthalpies (of metal halides, carbonyls and RuO₄), all four methods put the way from the gaseous precursor to the film too far uphill, by a mean 1.6 to 1.9 eV a molecule (47% to 57% of the mean size). Their spread doesn't show this error, and how it's shared among the steps is unknown.", "A random 162 steps were searched again on PET-MAD alone, about three times as hard and from another seed. In rev-vdW-DF2 its top was over 0.1 eV lower (about 14% of a typical barrier) in 24, and that much higher in 11. Only 10 of the lower ones were converged saddles that lead to the products, and those were at most 0.5 eV lower.", "As a test of the program alone, VASP made r²SCAN+rVV10 single points on the same structures for 1099 steps of smaller fragments without spin. Its barriers differed from our DFT code's by a mean 0.004 eV (0.6% of their mean size), and by at most 0.03."], "outcome": "The top is a saddle that was converged on DFT's forces, with a negative curvature along its mode. DFT relaxations from its two sides gave the structures before and after it. Those could stop at 0.05 eV/Å, so either may be a shelf and no true minimum.", "top_above_the_reactants_eV": {"rev-vdW-DF2": 0.34, "r²SCAN+rVV10": 0.28, "optB88-vdW": 0.39, "RPBE": 0.41, "range": "0.13 eV, 37% of their mean size (0.11 eV without RPBE)"}, "top_above_the_free_molecule_eV": {"rev-vdW-DF2": -2.7, "r²SCAN+rVV10": -3.15, "optB88-vdW": -2.58, "RPBE": -1.9, "range": "1.25 eV, 48% of their mean size (0.57 eV without RPBE)", "signs": "agree"}, "reaction_energy_eV": {"rev-vdW-DF2": 0.27, "r²SCAN+rVV10": 0.21, "optB88-vdW": 0.35, "RPBE": 0.33, "range": "0.14 eV, 48% of their mean size (0.14 eV without RPBE)", "signs": "agree"}, "rates": {"about": "By transition-state theory, at kT/h over the highest in free energy of the top and the two sides, with no tunnelling, diffusion or count of equivalent paths. Where two fragments meet, a constant is per site, and is to be multiplied by both coverages. The adsorbate's atoms vibrate harmonically on a rigid slab, with imaginary modes and those under 50 cm⁻¹ raised to that, which understates the entropy of what is loosely bound.", "°C": [200, 300, 400], "forward": {"rev-vdW-DF2_zero_point_change_to_the_top_eV": -0.01, "rev-vdW-DF2_prefactor_over_the_top_at_300_°C_per_s": "3.0e+12", "log10_rate_constant_per_s": {"rev-vdW-DF2": [9.0, 9.6, 10.0], "r²SCAN+rVV10": [9.6, 10.1, 10.5], "optB88-vdW": [8.5, 9.2, 9.7], "RPBE": [8.2, 8.9, 9.5], "range": [1.4, 1.2, 1.0], "range_without_RPBE": [1.1, 0.9, 0.8]}}, "backward": {"rev-vdW-DF2_zero_point_change_to_the_top_eV": 0.0, "rev-vdW-DF2_prefactor_over_the_top_at_300_°C_per_s": "1.2e+12", "log10_rate_constant_per_s": {"rev-vdW-DF2": [11.3, 11.4, 11.5], "r²SCAN+rVV10": [11.2, 11.4, 11.5], "optB88-vdW": [11.6, 11.7, 11.7], "RPBE": [11.1, 11.3, 11.4], "range": [0.5, 0.4, 0.3], "range_without_RPBE": [0.4, 0.3, 0.2]}}, "from_the_gas": {"about": "Of an ideal gas that is trapped at every collision, and then either leaves or takes this step, on 15 sites a nm².", "collisions_per_site_and_s_at_10_Pa": [8100.0, 7400.0, 6800.0], "log10_chance_per_collision": {"rev-vdW-DF2": [0.0, 0.0, 0.0], "r²SCAN+rVV10": [0.0, 0.0, 0.0], "optB88-vdW": [0.0, 0.0, 0.0], "RPBE": [0.0, 0.0, 0.0], "range": [0.0, 0.0, 0.0], "range_without_RPBE": [0.0, 0.0, 0.0]}}}, "in_rev-vdW-DF2": {"apart": {"AlHCl2*": "Al to 2 Al and 2 Ir; Cl to 1 Al; H to 1 Ir", "AlHCl*": "Al to 2 Al and 2 Ir; H to 1 Ir", "Cl*": "Cl to 2 Al and 1 Ir"}, "along_the_path": {"before": {"eV_against_the_top_on_the_structures_mesh": -0.37, "parting_Al1–Cl2_Å": 2.19, "bonded": "Al to 2 Al and 2 Ir; Cl to 1 Al; H to 1 Ir"}, "top": {"eV_against_the_top_on_the_structures_mesh": 0.0, "parting_Al1–Cl2_Å": 2.75, "bonded": "Al to 2 Al and 2 Ir; Cl to 1 Al; H to 1 Ir"}, "after": {"eV_against_the_top_on_the_structures_mesh": -0.08, "parting_Al1–Cl2_Å": 3.38, "bonded": "Al to 2 Al and 2 Ir; Cl to 1 Al and 1 Ir; H to 1 Ir"}}, "at_the_top": {"bonds_to_the_slab_Å": {"Al1–Ir(s)": [2.43, 2.54], "Al1–Al(s)": [2.77, 3.06], "Cl2–Al(s)": [2.39], "H4–Ir(s)": [1.64]}, "own_bonds_Å": {"Al1–Cl2": 2.75, "Al1–Cl3": 2.1}, "bader_charge_e": 0.35, "bader_charges_e": {"Al1": 2.08, "Cl2": -0.72, "Cl3": -0.79, "H4": -0.22}, "work_function_eV": {"clean": 5.22, "with_it": 5.51}, "d_band_centre_of_the_bonded_atoms_when_clean_eV": -1.69, "largest_move_of_a_slab_atom_Å": 0.17, "wavenumbers_cm-1": "102i 55 66 86 145 190 210 230 283 569 669 1949", "structure_Å": "Al1 0.00 0.00 1.83; Cl2 2.55 -1.01 2.07; Cl3 -0.37 0.30 3.88; H4 1.16 1.65 1.49; Al(s) -1.93 1.46 -0.05; Al(s) 1.62 -1.12 -0.12; Ir(s) -0.99 -1.01 -0.14; Ir(s) 0.73 1.49 -0.09"}}, "notes": ["No barrier was sought between the gas and its adsorbed state."], "doubts": ["Some of these results are doubtful; see the notes after them."], "notes_on_the_results": {"doubts": ["AlHCl2* is 1.05 eV higher in rev-vdW-DF2 in the lowest pose found with no bond past the usual limit.", "AlHCl* is 0.77 eV higher in rev-vdW-DF2 in the lowest pose found with no bond past the usual limit."]}, "run_times": ["a search for a fragment's poses with the learned potential PET-MAD (68 atoms): 320 s on 16 vCPUs (AMD EPYC).", "a search for a step's saddles with the learned potential PET-MAD, 2 runs (68 atoms): 536 to 1,034 s each on 16 vCPUs (AMD EPYC, Intel Xeon).", "rev-vdW-DF2 search for a saddle and its ends in our DFT code, with the learned potential PET-MAD choosing the steps, 4 runs (68 atoms): 189 to 3,181 s each on 16 vCPUs (AMD EPYC, Intel Xeon).", "rev-vdW-DF2 relaxation of a slab in our DFT code (64 atoms): 18 s on 16 vCPUs (AMD EPYC).", "rev-vdW-DF2 single point on a slab in our DFT code, with a search for lower electronic states, 3 runs (64 to 68 atoms): 18 to 188 s each on 16 vCPUs (AMD EPYC).", "r²SCAN+rVV10 single point on a slab in our DFT code, with a search for lower electronic states, 2 runs (64 to 68 atoms): 67 to 91 s each on 16 vCPUs (AMD EPYC).", "optB88-vdW single point on a slab in our DFT code, with a search for lower electronic states, 2 runs (64 to 68 atoms): 24 to 26 s each on 16 vCPUs (AMD EPYC).", "RPBE single point on a slab in our DFT code, with a search for lower electronic states, 2 runs (64 to 68 atoms): 18 to 27 s each on 16 vCPUs (AMD EPYC, Intel Xeon).", "searches for saddles and their ends with a learned potential, and not DFT (68 atoms): 4 s on one shared H100.", "rev-vdW-DF2 force constants of an adsorbate by finite differences in our DFT code (68 atoms): 197 s on 16 vCPUs (AMD EPYC)."]}